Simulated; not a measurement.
{"material": "amorphous Zr₀.₆Ti₀.₄O₂ on GaN", "family": "amorphous insulators on GaN and silicon carbide", "design": {"channel": "GaN", "host": "Zr", "guest": "Ti", "share": 0.4, "nitrogen": 0}, "what": "one periodic stack of amorphous Zr₀.₆Ti₀.₄O₂ and GaN(0001), with two interfaces", "formula": "Ga120Ti14Zr21H18N120O79", "method": "Quenched from the melt with the learned potential PET-MAD, and partly relaxed in r²SCAN with the channel's inner planes held. The barriers use this stack's line-up, HSE06 edges for the channel, and dielectric-dependent PBE0 edges for the vibrating glass. The channel is two mirrored halves, whose backs are capped with hydrogen and face each other across a gap.", "check_against_measurements": {"summary": "Barriers for holes were compared with 18 photoemission values from three groups, mostly of simple oxides on GaN. A change of insulator within one group's values was 0.63 eV off, against 1.03 eV for predicting no change, but among the metal oxides alone it was hardly better than predicting no change. Barriers for electrons failed the same check (1.6 eV off, no better than no change), and oxynitrides, the interface's own dipole and the other properties are unchecked.", "properties": {"barrier for holes": {"bar": "missed, with an error in a change of 0.63 eV, where 0.5 was allowed and predicting no change gives 1.03", "least_change_taken_as_resolved": "0.65 eV"}}, "failed": {"barrier for electrons": "an error in a change of 1.63 eV, against a bar of 0.50 and 1.60 for predicting no change"}}, "known_limit": "Against 12 measured cases on GaN and SiC, ten of this method's conduction edges were within about 0.8 eV, as often high as low. MgO's was about 3 eV too low, and that of an oxide of Al and Ti 1.5 eV too high. So a change in the barrier for electrons between insulators was no better than predicting none.", "caveats": ["By our own rule, a cell is partly crystallised if its cations' strongest Bragg peak is over half a perfect crystal's. Glassy ones have 0.15 to 0.4 of it, and some lie between.", "The hybrid's gaps of these glasses can miss those of real films by about 2 eV either way. Silica's is 9.9 eV against a measured 8.9 (Afanas'ev and Stesmans, 2000), and MgO's barriers on GaN are 2.3 eV for holes and 0.1 for electrons, against a measured 1.2 and 2.8 (Supardan and colleagues, 2019)."], "against_photoemission": "This very pair wasn't compared. In the check's ZrO₂ on GaN, the insulator's conduction edge over the channel's valence edge is 0.32 eV below one group's measured value, and the barrier for holes is 0.75 eV above one group's measured value. This design may miss by another amount.", "quench_ps": 13.8, "partly_crystallised": false, "strongest_bragg_peak_of_the_cations": 0.282, "barriers_ev": {"electrons": 0.953, "holes": 0.879}, "r2scan_gap_at_one_k_point_ev": 2.428, "largest_force_left_ev_angstrom": 0.194, "structure_from_learned_potential": {"lattice_angstrom": [[9.567, 5.524, 0.0], [-9.567, 5.524, 0.0], [0.0, 0.0, 44.102]], "sites_fractional": [["Ga", 0.0006, 0.4989, 0.6366], ["Ga", 0.1645, 0.8319, 0.6358], ["Ga", 0.9994, 0.0039, 0.6358], ["Ga", 0.169, 0.3353, 0.6364], ["Ga", 0.3298, 0.6648, 0.6364], ["Ga", 0.3304, 0.1667, 0.6362], ["Ga", 0.4983, 0.5006, 0.6357], ["Ga", 0.6685, 0.8381, 0.6351], ["Ga", 0.4984, 0.0005, 0.6354], ["Ga", 0.6641, 0.3312, 0.6347], ["Ga", 0.83, 0.6688, 0.6389], ["Ga", 0.8311, 0.1688, 0.6367], ["N", 0.1646, 0.6645, 0.621], ["N", 0.3311, 0.0005, 0.6219], ["N", 0.1662, 0.1682, 0.6212], ["N", 0.3331, 0.5008, 0.6213], ["N", 0.4972, 0.8319, 0.6223], ["N", 0.4985, 0.334, 0.6212], ["N", 0.6652, 0.6679, 0.6222], ["N", 0.8348, 0.0055, 0.6208], ["N", 0.6663, 0.1668, 0.6207], ["N", 0.8332, 0.5022, 0.6235], ["N", 0.9962, 0.834, 0.6229], ["N", 0.0002, 0.3326, 0.6223], ["Ga", 0.1664, 0.6661, 0.5773], ["Ga", 0.333, 0.0002, 0.5775], ["Ga", 0.1668, 0.1671, 0.5772], ["Ga", 0.3332, 0.5001, 0.5773], ["Ga", 0.4994, 0.8327, 0.5776], ["Ga", 0.4994, 0.3333, 0.5772], ["Ga", 0.6669, 0.6668, 0.5777], ["Ga", 0.834, 0.0014, 0.5771], ["Ga", 0.667, 0.1664, 0.577], ["Ga", 0.8338, 0.5009, 0.5781], ["Ga", 0.9991, 0.8334, 0.578], ["Ga", 0.0001, 0.333, 0.5777], ["N", 0.0, 0.5, 0.5628], ["N", 0.1667, 0.8333, 0.5628], ["N", 0.0, 0.0, 0.5628], ["N", 0.1667, 0.3333, 0.5628], ["N", 0.3333, 0.6667, 0.5628], ["N", 0.3333, 0.1667, 0.5628], ["N", 0.5, 0.5, 0.5628], ["N", 0.6667, 0.8333, 0.5628], ["N", 0.5, 0.0, 0.5628], ["N", 0.6667, 0.3333, 0.5628], ["N", 0.8333, 0.6667, 0.5628], ["N", 0.8333, 0.1667, 0.5628], ["Ga", 0.0, 0.5, 0.5184], ["Ga", 0.1667, 0.8333, 0.5184], ["Ga", 0.0, 0.0, 0.5184], ["Ga", 0.1667, 0.3333, 0.5184], ["Ga", 0.3333, 0.6667, 0.5184], ["Ga", 0.3333, 0.1667, 0.5184], ["Ga", 0.5, 0.5, 0.5184], ["Ga", 0.6667, 0.8333, 0.5184], ["Ga", 0.5, 0.0, 0.5184], ["Ga", 0.6667, 0.3333, 0.5184], ["Ga", 0.8333, 0.6667, 0.5184], ["Ga", 0.8333, 0.1667, 0.5184], ["N", 0.1667, 0.6667, 0.5039], ["N", 0.3333, 1.0, 0.5039], ["N", 0.1667, 0.1667, 0.5039], ["N", 0.3333, 0.5, 0.5039], ["N", 0.5, 0.8333, 0.5039], ["N", 0.5, 0.3333, 0.5039], ["N", 0.6667, 0.6667, 0.5039], ["N", 0.8333, 1.0, 0.5039], ["N", 0.6667, 0.1667, 0.5039], ["N", 0.8333, 0.5, 0.5039], ["N", 0.0, 0.8333, 0.5039], ["N", 1.0, 0.3333, 0.5039], ["Ga", 0.1667, 0.6667, 0.4595], ["Ga", 0.3333, 1.0, 0.4595], ["Ga", 0.1667, 0.1667, 0.4595], ["Ga", 0.3333, 0.5, 0.4595], ["Ga", 0.5, 0.8333, 0.4595], ["Ga", 0.5, 0.3333, 0.4595], ["Ga", 0.6667, 0.6667, 0.4595], ["Ga", 0.8333, 1.0, 0.4595], ["Ga", 0.6667, 0.1667, 0.4595], ["Ga", 0.8333, 0.5, 0.4595], ["Ga", 0.0, 0.8333, 0.4595], ["Ga", 1.0, 0.3333, 0.4595], ["N", 0.0, 0.5, 0.445], ["N", 0.1667, 0.8333, 0.445], ["N", 0.0, 0.0, 0.445], ["N", 0.1667, 0.3333, 0.445], ["N", 0.3333, 0.6667, 0.445], ["N", 0.3333, 0.1667, 0.445], ["N", 0.5, 0.5, 0.445], ["N", 0.6667, 0.8333, 0.445], ["N", 0.5, 0.0, 0.445], ["N", 0.6667, 0.3333, 0.445], ["N", 0.8333, 0.6667, 0.445], ["N", 0.8333, 0.1667, 0.445], ["Ga", 0.0, 0.5, 0.4006], ["Ga", 0.1667, 0.8333, 0.4006], ["Ga", 0.0, 0.0, 0.4006], ["Ga", 0.1667, 0.3333, 0.4006], ["Ga", 0.3333, 0.6667, 0.4006], ["Ga", 0.3333, 0.1667, 0.4006], ["Ga", 0.5, 0.5, 0.4006], ["Ga", 0.6667, 0.8333, 0.4006], ["Ga", 0.5, 0.0, 0.4006], ["Ga", 0.6667, 0.3333, 0.4006], ["Ga", 0.8333, 0.6667, 0.4006], ["Ga", 0.8333, 0.1667, 0.4006], ["N", 0.1667, 0.6667, 0.3861], ["N", 0.3333, 1.0, 0.3861], ["N", 0.1667, 0.1667, 0.3861], ["N", 0.3333, 0.5, 0.3861], ["N", 0.5, 0.8333, 0.3861], ["N", 0.5, 0.3333, 0.3861], ["N", 0.6667, 0.6667, 0.3861], ["N", 0.8333, 1.0, 0.3861], ["N", 0.6667, 0.1667, 0.3861], ["N", 0.8333, 0.5, 0.3861], ["N", 0.0, 0.8333, 0.3861], ["N", 1.0, 0.3333, 0.3861], ["H", 0.3333, 1.0, 0.363], ["H", 0.1667, 0.1667, 0.363], ["H", 0.3333, 0.5, 0.363], ["H", 0.5, 0.8333, 0.363], ["H", 0.6667, 0.6667, 0.363], ["H", 0.6667, 0.1667, 0.363], ["H", 0.8333, 0.5, 0.363], ["H", 0.0, 0.8333, 0.363], ["H", 1.0, 0.3333, 0.363], ["Ga", 0.0022, 0.4983, 0.002], ["Ga", 0.1645, 0.8339, 0.9997], ["Ga", 0.9987, 0.9963, 0.9994], ["Ga", 0.164, 0.3325, 0.9987], ["Ga", 0.3318, 0.6655, 0.0008], ["Ga", 0.3297, 0.1686, 0.0004], ["Ga", 0.4993, 0.5017, 0.999], ["Ga", 0.6628, 0.8308, 0.9982], ["Ga", 0.4923, 0.9972, 0.0011], ["Ga", 0.6652, 0.3328, 0.0015], ["Ga", 0.838, 0.6654, 0.0002], ["Ga", 0.8303, 0.1646, 0.0009], ["N", 0.1666, 0.6681, 0.0148], ["N", 0.3286, 0.002, 0.0147], ["N", 0.1624, 0.1661, 0.0144], ["N", 0.3314, 0.4983, 0.0139], ["N", 0.4981, 0.8316, 0.0149], ["N", 0.4989, 0.3349, 0.0144], ["N", 0.6688, 0.6669, 0.013], ["N", 0.8312, 0.9954, 0.0137], ["N", 0.6611, 0.1649, 0.015], ["N", 0.833, 0.4965, 0.0154], ["N", 0.0002, 0.8332, 0.0151], ["N", 0.9985, 0.3297, 0.015], ["Ga", 0.1671, 0.6674, 0.059], ["Ga", 0.3326, 0.0003, 0.0589], ["Ga", 0.1657, 0.1665, 0.0585], ["Ga", 0.333, 0.4993, 0.0585], ["Ga", 0.5003, 0.8331, 0.0589], ["Ga", 0.4999, 0.3337, 0.0587], ["Ga", 0.6671, 0.667, 0.058], ["Ga", 0.833, 0.9987, 0.0582], ["Ga", 0.6661, 0.1667, 0.0591], ["Ga", 0.8335, 0.4997, 0.0593], ["Ga", 0.0004, 0.8337, 0.0589], ["Ga", 0.0002, 0.3325, 0.059], ["N", 0.0, 0.5, 0.0734], ["N", 0.1667, 0.8333, 0.0734], ["N", 0.0, 0.0, 0.0734], ["N", 0.1667, 0.3333, 0.0734], ["N", 0.3333, 0.6667, 0.0734], ["N", 0.3333, 0.1667, 0.0734], ["N", 0.5, 0.5, 0.0734], ["N", 0.6667, 0.8333, 0.0734], ["N", 0.5, 0.0, 0.0734], ["N", 0.6667, 0.3333, 0.0734], ["N", 0.8333, 0.6667, 0.0734], ["N", 0.8333, 0.1667, 0.0734], ["Ga", 0.0, 0.5, 0.1178], ["Ga", 0.1667, 0.8333, 0.1178], ["Ga", 0.0, 0.0, 0.1178], ["Ga", 0.1667, 0.3333, 0.1178], ["Ga", 0.3333, 0.6667, 0.1178], ["Ga", 0.3333, 0.1667, 0.1178], ["Ga", 0.5, 0.5, 0.1178], ["Ga", 0.6667, 0.8333, 0.1178], ["Ga", 0.5, 0.0, 0.1178], ["Ga", 0.6667, 0.3333, 0.1178], ["Ga", 0.8333, 0.6667, 0.1178], ["Ga", 0.8333, 0.1667, 0.1178], ["N", 0.1667, 0.6667, 0.1323], ["N", 0.3333, 1.0, 0.1323], ["N", 0.1667, 0.1667, 0.1323], ["N", 0.3333, 0.5, 0.1323], ["N", 0.5, 0.8333, 0.1323], ["N", 0.5, 0.3333, 0.1323], ["N", 0.6667, 0.6667, 0.1323], ["N", 0.8333, 1.0, 0.1323], ["N", 0.6667, 0.1667, 0.1323], ["N", 0.8333, 0.5, 0.1323], ["N", 0.0, 0.8333, 0.1323], ["N", 1.0, 0.3333, 0.1323], ["Ga", 0.1667, 0.6667, 0.1767], ["Ga", 0.3333, 1.0, 0.1767], ["Ga", 0.1667, 0.1667, 0.1767], ["Ga", 0.3333, 0.5, 0.1767], ["Ga", 0.5, 0.8333, 0.1767], ["Ga", 0.5, 0.3333, 0.1767], ["Ga", 0.6667, 0.6667, 0.1767], ["Ga", 0.8333, 1.0, 0.1767], ["Ga", 0.6667, 0.1667, 0.1767], ["Ga", 0.8333, 0.5, 0.1767], ["Ga", 0.0, 0.8333, 0.1767], ["Ga", 1.0, 0.3333, 0.1767], ["N", 0.0, 0.5, 0.1912], ["N", 0.1667, 0.8333, 0.1912], ["N", 0.0, 0.0, 0.1912], ["N", 0.1667, 0.3333, 0.1912], ["N", 0.3333, 0.6667, 0.1912], ["N", 0.3333, 0.1667, 0.1912], ["N", 0.5, 0.5, 0.1912], ["N", 0.6667, 0.8333, 0.1912], ["N", 0.5, 0.0, 0.1912], ["N", 0.6667, 0.3333, 0.1912], ["N", 0.8333, 0.6667, 0.1912], ["N", 0.8333, 0.1667, 0.1912], ["Ga", 0.0, 0.5, 0.2356], ["Ga", 0.1667, 0.8333, 0.2356], ["Ga", 0.0, 0.0, 0.2356], ["Ga", 0.1667, 0.3333, 0.2356], ["Ga", 0.3333, 0.6667, 0.2356], ["Ga", 0.3333, 0.1667, 0.2356], ["Ga", 0.5, 0.5, 0.2356], ["Ga", 0.6667, 0.8333, 0.2356], ["Ga", 0.5, 0.0, 0.2356], ["Ga", 0.6667, 0.3333, 0.2356], ["Ga", 0.8333, 0.6667, 0.2356], ["Ga", 0.8333, 0.1667, 0.2356], ["N", 0.1667, 0.6667, 0.2501], ["N", 0.3333, 1.0, 0.2501], ["N", 0.1667, 0.1667, 0.2501], ["N", 0.3333, 0.5, 0.2501], ["N", 0.5, 0.8333, 0.2501], ["N", 0.5, 0.3333, 0.2501], ["N", 0.6667, 0.6667, 0.2501], ["N", 0.8333, 1.0, 0.2501], ["N", 0.6667, 0.1667, 0.2501], ["N", 0.8333, 0.5, 0.2501], ["N", 0.0, 0.8333, 0.2501], ["N", 1.0, 0.3333, 0.2501], ["H", 0.3333, 1.0, 0.2732], ["H", 0.1667, 0.1667, 0.2732], ["H", 0.3333, 0.5, 0.2732], ["H", 0.5, 0.8333, 0.2732], ["H", 0.6667, 0.6667, 0.2732], ["H", 0.6667, 0.1667, 0.2732], ["H", 0.8333, 0.5, 0.2732], ["H", 0.0, 0.8333, 0.2732], ["H", 1.0, 0.3333, 0.2732], ["Zr", 0.1409, 0.1563, 0.9312], ["O", 0.5617, 0.5119, 0.9007], ["O", 0.5653, 0.0968, 0.8303], ["O", 0.7148, 0.8819, 0.6751], ["Zr", 0.9471, 0.5299, 0.8712], ["O", 0.4873, 0.4856, 0.6783], ["O", 0.835, 0.8813, 0.7287], ["O", 0.0259, 0.0291, 0.7938], ["Zr", 0.6377, 0.0015, 0.9377], ["Zr", 0.2779, 0.8226, 0.7695], ["Zr", 0.7493, 0.6897, 0.878], ["O", 0.4836, 0.172, 0.9084], ["O", 0.3895, 0.0361, 0.7761], ["Ti", 0.5804, 0.0752, 0.7916], ["Ti", 0.7302, 0.6596, 0.7163], ["O", 0.6019, 0.7624, 0.8868], ["O", 0.5173, 0.0181, 0.6766], ["O", 0.4663, 0.9738, 0.9597], ["Zr", 0.7954, 0.4535, 0.7571], ["O", 0.5265, 0.56, 0.8415], ["O", 0.3113, 0.6364, 0.6783], ["O", 0.8374, 0.8206, 0.9132], ["O", 0.8575, 0.5904, 0.9082], ["O", 0.7484, 0.8055, 0.7821], ["Ti", 0.9636, 0.3489, 0.7095], ["O", 0.763, 0.5242, 0.8533], ["O", 0.1538, 0.324, 0.9565], ["O", 0.6707, 0.362, 0.9579], ["O", 0.0126, 0.4834, 0.6788], ["O", 0.0991, 0.6564, 0.8435], ["O", 0.0029, 0.4802, 0.9602], ["O", 0.9861, 0.7813, 0.8734], ["Zr", 0.007, 0.876, 0.7597], ["O", 0.3279, 0.7391, 0.733], ["O", 0.4438, 0.8335, 0.911], ["O", 0.3456, 0.3296, 0.7255], ["O", 0.8213, 0.1824, 0.6796], ["O", 0.017, 0.2094, 0.9072], ["O", 0.2686, 0.3712, 0.8446], ["Zr", 0.6128, 0.838, 0.7555], ["O", 0.923, 0.444, 0.789], ["Zr", 0.836, 0.9797, 0.8145], ["Ti", 0.4952, 0.3286, 0.697], ["Ti", 0.3382, 0.1034, 0.8829], ["O", 0.7281, 0.9974, 0.8489], ["O", 0.2221, 0.6351, 0.7906], ["O", 0.501, 0.5094, 0.9569], ["Zr", 0.3438, 0.1773, 0.7563], ["O", 0.8893, 0.6582, 0.9609], ["O", 0.1614, 0.4531, 0.7307], ["O", 0.1134, 0.8414, 0.7957], ["Zr", 0.6601, 0.3395, 0.8294], ["O", 0.4079, 0.739, 0.8408], ["O", 0.6435, 0.4671, 0.7255], ["Ti", 0.6254, 0.1424, 0.7033], ["O", 0.6474, 0.2658, 0.7836], ["O", 0.6257, 0.8214, 0.9562], ["O", 0.1756, 0.0041, 0.9083], ["Zr", 0.333, 0.559, 0.8182], ["O", 0.4761, 0.2856, 0.854], ["Ti", 0.0876, 0.4713, 0.7734], ["Zr", 0.4936, 0.3368, 0.9328], ["O", 0.1526, 0.3802, 0.795], ["O", 0.022, 0.9875, 0.9575], ["O", 0.3303, 0.207, 0.959], ["O", 0.4893, 0.6241, 0.7875], ["O", 0.7811, 0.7818, 0.8356], ["O", 0.1881, 0.3426, 0.6791], ["O", 0.1359, 0.6557, 0.912], ["Zr", 0.5304, 0.8993, 0.8666], ["O", 0.858, 0.6714, 0.7473], ["O", 0.8067, 0.6688, 0.6807], ["O", 0.157, 0.8006, 0.6759], ["O", 0.3199, 0.273, 0.9009], ["O", 0.9933, 0.5231, 0.7354], ["O", 0.7904, 0.2954, 0.7274], ["Zr", 0.4909, 0.6529, 0.9242], ["O", 0.687, 0.5046, 0.7954], ["O", 0.312, 0.2478, 0.7935], ["O", 0.7937, 0.1407, 0.9608], ["O", 0.0543, 0.4163, 0.8745], ["Ti", 0.8508, 0.4768, 0.9407], ["O", 0.3095, 0.5175, 0.906], ["Zr", 0.9992, 0.8075, 0.925], ["O", 0.1375, 0.8148, 0.7384], ["Ti", 0.8237, 0.0078, 0.7019], ["O", 0.6904, 0.0796, 0.8964], ["O", 0.3186, 0.658, 0.9579], ["O", 0.3223, 0.1885, 0.6779], ["Ti", 0.4193, 0.4063, 0.8679], ["O", 0.6676, 0.0038, 0.7246], ["Ti", 0.146, 0.1824, 0.7024], ["Zr", 0.8806, 0.2023, 0.8724], ["O", 0.4974, 0.1857, 0.7243], ["O", 0.7359, 0.0417, 0.7854], ["Ti", 0.1612, 0.186, 0.8206], ["O", 0.4838, 0.8752, 0.7805], ["O", 0.3315, 0.9445, 0.866], ["O", 0.6282, 0.3006, 0.6762], ["O", 0.878, 0.3751, 0.9114], ["Ti", 0.6494, 0.6389, 0.8075], ["Zr", 0.3521, 0.5261, 0.709], ["Zr", 0.1565, 0.6755, 0.7061], ["O", 0.1761, 0.8356, 0.9575], ["Ti", 0.2831, 0.7774, 0.9358], ["O", 0.9916, 0.189, 0.7201], ["Zr", 0.1386, 0.8487, 0.843], ["Zr", 0.1066, 0.4336, 0.92], ["O", 0.9859, 0.1569, 0.8386], ["O", 0.8123, 0.3233, 0.8502], ["O", 0.1526, 0.064, 0.7372], ["O", 0.0101, 0.0443, 0.6777], ["O", 0.5571, 0.6708, 0.7253], ["O", 0.1979, 0.0783, 0.8458]]}, "structure_after_r2scan": {"lattice_angstrom": [[9.567, 5.524, 0.0], [-9.567, 5.524, 0.0], [0.0, 0.0, 44.102]], "sites_fractional": [["Ga", 0.004, 0.499, 0.6372], ["Ga", 0.1664, 0.8294, 0.6368], ["Ga", 0.002, 0.0034, 0.6356], ["Ga", 0.1716, 0.3347, 0.6366], ["Ga", 0.3326, 0.6646, 0.6369], ["Ga", 0.3323, 0.1662, 0.6364], ["Ga", 0.5007, 0.4994, 0.635], ["Ga", 0.6721, 0.8381, 0.6361], ["Ga", 0.5007, 0.0, 0.6357], ["Ga", 0.6668, 0.3308, 0.6342], ["Ga", 0.8326, 0.668, 0.6388], ["Ga", 0.8332, 0.1683, 0.6368], ["N", 0.1674, 0.6637, 0.6212], ["N", 0.3323, 0.9989, 0.6224], ["N", 0.1686, 0.1682, 0.6211], ["N", 0.3351, 0.5007, 0.6214], ["N", 0.5006, 0.8318, 0.6226], ["N", 0.5002, 0.3322, 0.621], ["N", 0.668, 0.6682, 0.6222], ["N", 0.8371, 0.0051, 0.621], ["N", 0.6683, 0.1659, 0.6206], ["N", 0.8363, 0.502, 0.6235], ["N", 0.9995, 0.8335, 0.6232], ["N", 0.0025, 0.3323, 0.6224], ["Ga", 0.1669, 0.666, 0.5775], ["Ga", 0.333, 0.9999, 0.5778], ["Ga", 0.167, 0.1672, 0.5772], ["Ga", 0.3332, 0.5001, 0.5773], ["Ga", 0.4999, 0.8327, 0.5779], ["Ga", 0.4995, 0.3329, 0.5771], ["Ga", 0.6672, 0.6671, 0.5777], ["Ga", 0.8341, 0.0013, 0.5772], ["Ga", 0.6672, 0.1663, 0.5769], ["Ga", 0.8345, 0.5011, 0.5781], ["Ga", 0.9998, 0.8332, 0.5782], ["Ga", 0.0004, 0.333, 0.5779], ["N", 0.0, 0.5, 0.5628], ["N", 0.1667, 0.8333, 0.5628], ["N", 0.0, 0.0, 0.5628], ["N", 0.1667, 0.3333, 0.5628], ["N", 0.3333, 0.6667, 0.5628], ["N", 0.3333, 0.1667, 0.5628], ["N", 0.5, 0.5, 0.5628], ["N", 0.6667, 0.8333, 0.5628], ["N", 0.5, 0.0, 0.5628], ["N", 0.6667, 0.3333, 0.5628], ["N", 0.8333, 0.6667, 0.5628], ["N", 0.8333, 0.1667, 0.5628], ["Ga", 0.0, 0.5, 0.5184], ["Ga", 0.1667, 0.8333, 0.5184], ["Ga", 0.0, 0.0, 0.5184], ["Ga", 0.1667, 0.3333, 0.5184], ["Ga", 0.3333, 0.6667, 0.5184], ["Ga", 0.3333, 0.1667, 0.5184], ["Ga", 0.5, 0.5, 0.5184], ["Ga", 0.6667, 0.8333, 0.5184], ["Ga", 0.5, 0.0, 0.5184], ["Ga", 0.6667, 0.3333, 0.5184], ["Ga", 0.8333, 0.6667, 0.5184], ["Ga", 0.8333, 0.1667, 0.5184], ["N", 0.1667, 0.6667, 0.5039], ["N", 0.3333, 1.0, 0.5039], ["N", 0.1667, 0.1667, 0.5039], ["N", 0.3333, 0.5, 0.5039], ["N", 0.5, 0.8333, 0.5039], ["N", 0.5, 0.3333, 0.5039], ["N", 0.6667, 0.6667, 0.5039], ["N", 0.8333, 1.0, 0.5039], ["N", 0.6667, 0.1667, 0.5039], ["N", 0.8333, 0.5, 0.5039], ["N", 0.0, 0.8333, 0.5039], ["N", 1.0, 0.3333, 0.5039], ["Ga", 0.1667, 0.6667, 0.4595], ["Ga", 0.3333, 1.0, 0.4595], ["Ga", 0.1667, 0.1667, 0.4595], ["Ga", 0.3333, 0.5, 0.4595], ["Ga", 0.5, 0.8333, 0.4595], ["Ga", 0.5, 0.3333, 0.4595], ["Ga", 0.6667, 0.6667, 0.4595], ["Ga", 0.8333, 1.0, 0.4595], ["Ga", 0.6667, 0.1667, 0.4595], ["Ga", 0.8333, 0.5, 0.4595], ["Ga", 0.0, 0.8333, 0.4595], ["Ga", 1.0, 0.3333, 0.4595], ["N", 0.0, 0.5, 0.445], ["N", 0.1667, 0.8333, 0.445], ["N", 0.0, 0.0, 0.445], ["N", 0.1667, 0.3333, 0.445], ["N", 0.3333, 0.6667, 0.445], ["N", 0.3333, 0.1667, 0.445], ["N", 0.5, 0.5, 0.445], ["N", 0.6667, 0.8333, 0.445], ["N", 0.5, 0.0, 0.445], ["N", 0.6667, 0.3333, 0.445], ["N", 0.8333, 0.6667, 0.445], ["N", 0.8333, 0.1667, 0.445], ["Ga", 0.0, 0.5, 0.4006], ["Ga", 0.1667, 0.8333, 0.4006], ["Ga", 0.0, 0.0, 0.4006], ["Ga", 0.1667, 0.3333, 0.4006], ["Ga", 0.3333, 0.6667, 0.4006], ["Ga", 0.3333, 0.1667, 0.4006], ["Ga", 0.5, 0.5, 0.4006], ["Ga", 0.6667, 0.8333, 0.4006], ["Ga", 0.5, 0.0, 0.4006], ["Ga", 0.6667, 0.3333, 0.4006], ["Ga", 0.8333, 0.6667, 0.4006], ["Ga", 0.8333, 0.1667, 0.4006], ["N", 0.1667, 0.6667, 0.3861], ["N", 0.3333, 1.0, 0.3861], ["N", 0.1667, 0.1667, 0.3861], ["N", 0.3333, 0.5, 0.3861], ["N", 0.5, 0.8333, 0.3861], ["N", 0.5, 0.3333, 0.3861], ["N", 0.6667, 0.6667, 0.3861], ["N", 0.8333, 1.0, 0.3861], ["N", 0.6667, 0.1667, 0.3861], ["N", 0.8333, 0.5, 0.3861], ["N", 0.0, 0.8333, 0.3861], ["N", 1.0, 0.3333, 0.3861], ["H", 0.3333, 1.0, 0.363], ["H", 0.1667, 0.1667, 0.363], ["H", 0.3333, 0.5, 0.363], ["H", 0.5, 0.8333, 0.363], ["H", 0.6667, 0.6667, 0.363], ["H", 0.6667, 0.1667, 0.363], ["H", 0.8333, 0.5, 0.363], ["H", 0.0, 0.8333, 0.363], ["H", 1.0, 0.3333, 0.363], ["Ga", 0.0029, 0.4988, 0.0019], ["Ga", 0.165, 0.8338, 0.9988], ["Ga", 0.9982, 0.9964, 0.9991], ["Ga", 0.1641, 0.3331, 0.9983], ["Ga", 0.3327, 0.666, 0.0005], ["Ga", 0.3304, 0.1694, 0.0001], ["Ga", 0.4996, 0.5023, 0.9989], ["Ga", 0.6624, 0.8313, 0.9981], ["Ga", 0.4932, 0.9983, 0.0009], ["Ga", 0.6659, 0.3338, 0.0009], ["Ga", 0.8377, 0.6661, 0.0001], ["Ga", 0.8304, 0.165, 0.0006], ["N", 0.1676, 0.6687, 0.0146], ["N", 0.3284, 0.002, 0.0144], ["N", 0.1626, 0.1665, 0.014], ["N", 0.3316, 0.4985, 0.0138], ["N", 0.4983, 0.8323, 0.0149], ["N", 0.4997, 0.3357, 0.0142], ["N", 0.6688, 0.6676, 0.013], ["N", 0.8311, 0.9958, 0.0136], ["N", 0.662, 0.1662, 0.0148], ["N", 0.8338, 0.4974, 0.0152], ["N", 0.0012, 0.8338, 0.0147], ["N", 0.9989, 0.3301, 0.0149], ["Ga", 0.1672, 0.6677, 0.0588], ["Ga", 0.3323, 0.0002, 0.0586], ["Ga", 0.1657, 0.1667, 0.0583], ["Ga", 0.3328, 0.4994, 0.0584], ["Ga", 0.5002, 0.8332, 0.0588], ["Ga", 0.5, 0.3338, 0.0586], ["Ga", 0.6671, 0.6672, 0.058], ["Ga", 0.833, 0.9988, 0.0581], ["Ga", 0.666, 0.1667, 0.0589], ["Ga", 0.8333, 0.4997, 0.0591], ["Ga", 0.0007, 0.8338, 0.0587], ["Ga", 0.0002, 0.3325, 0.0589], ["N", 0.0, 0.5, 0.0734], ["N", 0.1667, 0.8333, 0.0734], ["N", 0.0, 0.0, 0.0734], ["N", 0.1667, 0.3333, 0.0734], ["N", 0.3333, 0.6667, 0.0734], ["N", 0.3333, 0.1667, 0.0734], ["N", 0.5, 0.5, 0.0734], ["N", 0.6667, 0.8333, 0.0734], ["N", 0.5, 0.0, 0.0734], ["N", 0.6667, 0.3333, 0.0734], ["N", 0.8333, 0.6667, 0.0734], ["N", 0.8333, 0.1667, 0.0734], ["Ga", 0.0, 0.5, 0.1178], ["Ga", 0.1667, 0.8333, 0.1178], ["Ga", 0.0, 0.0, 0.1178], ["Ga", 0.1667, 0.3333, 0.1178], ["Ga", 0.3333, 0.6667, 0.1178], ["Ga", 0.3333, 0.1667, 0.1178], ["Ga", 0.5, 0.5, 0.1178], ["Ga", 0.6667, 0.8333, 0.1178], ["Ga", 0.5, 0.0, 0.1178], ["Ga", 0.6667, 0.3333, 0.1178], ["Ga", 0.8333, 0.6667, 0.1178], ["Ga", 0.8333, 0.1667, 0.1178], ["N", 0.1667, 0.6667, 0.1323], ["N", 0.3333, 1.0, 0.1323], ["N", 0.1667, 0.1667, 0.1323], ["N", 0.3333, 0.5, 0.1323], ["N", 0.5, 0.8333, 0.1323], ["N", 0.5, 0.3333, 0.1323], ["N", 0.6667, 0.6667, 0.1323], ["N", 0.8333, 1.0, 0.1323], ["N", 0.6667, 0.1667, 0.1323], ["N", 0.8333, 0.5, 0.1323], ["N", 0.0, 0.8333, 0.1323], ["N", 1.0, 0.3333, 0.1323], ["Ga", 0.1667, 0.6667, 0.1767], ["Ga", 0.3333, 1.0, 0.1767], ["Ga", 0.1667, 0.1667, 0.1767], ["Ga", 0.3333, 0.5, 0.1767], ["Ga", 0.5, 0.8333, 0.1767], ["Ga", 0.5, 0.3333, 0.1767], ["Ga", 0.6667, 0.6667, 0.1767], ["Ga", 0.8333, 1.0, 0.1767], ["Ga", 0.6667, 0.1667, 0.1767], ["Ga", 0.8333, 0.5, 0.1767], ["Ga", 0.0, 0.8333, 0.1767], ["Ga", 1.0, 0.3333, 0.1767], ["N", 0.0, 0.5, 0.1912], ["N", 0.1667, 0.8333, 0.1912], ["N", 0.0, 0.0, 0.1912], ["N", 0.1667, 0.3333, 0.1912], ["N", 0.3333, 0.6667, 0.1912], ["N", 0.3333, 0.1667, 0.1912], ["N", 0.5, 0.5, 0.1912], ["N", 0.6667, 0.8333, 0.1912], ["N", 0.5, 0.0, 0.1912], ["N", 0.6667, 0.3333, 0.1912], ["N", 0.8333, 0.6667, 0.1912], ["N", 0.8333, 0.1667, 0.1912], ["Ga", 0.0, 0.5, 0.2356], ["Ga", 0.1667, 0.8333, 0.2356], ["Ga", 0.0, 0.0, 0.2356], ["Ga", 0.1667, 0.3333, 0.2356], ["Ga", 0.3333, 0.6667, 0.2356], ["Ga", 0.3333, 0.1667, 0.2356], ["Ga", 0.5, 0.5, 0.2356], ["Ga", 0.6667, 0.8333, 0.2356], ["Ga", 0.5, 0.0, 0.2356], ["Ga", 0.6667, 0.3333, 0.2356], ["Ga", 0.8333, 0.6667, 0.2356], ["Ga", 0.8333, 0.1667, 0.2356], ["N", 0.1667, 0.6667, 0.2501], ["N", 0.3333, 1.0, 0.2501], ["N", 0.1667, 0.1667, 0.2501], ["N", 0.3333, 0.5, 0.2501], ["N", 0.5, 0.8333, 0.2501], ["N", 0.5, 0.3333, 0.2501], ["N", 0.6667, 0.6667, 0.2501], ["N", 0.8333, 1.0, 0.2501], ["N", 0.6667, 0.1667, 0.2501], ["N", 0.8333, 0.5, 0.2501], ["N", 0.0, 0.8333, 0.2501], ["N", 1.0, 0.3333, 0.2501], ["H", 0.3333, 1.0, 0.2732], ["H", 0.1667, 0.1667, 0.2732], ["H", 0.3333, 0.5, 0.2732], ["H", 0.5, 0.8333, 0.2732], ["H", 0.6667, 0.6667, 0.2732], ["H", 0.6667, 0.1667, 0.2732], ["H", 0.8333, 0.5, 0.2732], ["H", 0.0, 0.8333, 0.2732], ["H", 1.0, 0.3333, 0.2732], ["Zr", 0.142, 0.1581, 0.9309], ["O", 0.564, 0.5115, 0.9003], ["O", 0.563, 0.1157, 0.8296], ["O", 0.724, 0.8802, 0.6759], ["Zr", 0.9421, 0.519, 0.8707], ["O", 0.4914, 0.4798, 0.677], ["O", 0.8597, 0.8841, 0.7271], ["O", 0.0161, 0.0198, 0.7918], ["Zr", 0.6388, 0.0034, 0.9375], ["Zr", 0.2783, 0.8236, 0.7726], ["Zr", 0.7482, 0.6903, 0.8754], ["O", 0.4833, 0.1713, 0.9082], ["O", 0.3867, 0.0368, 0.7751], ["Ti", 0.5815, 0.0864, 0.7914], ["Ti", 0.7423, 0.6713, 0.7162], ["O", 0.5967, 0.7561, 0.8846], ["O", 0.5217, 0.0174, 0.6767], ["O", 0.4694, 0.9778, 0.9597], ["Zr", 0.7945, 0.4567, 0.7572], ["O", 0.5161, 0.5549, 0.8397], ["O", 0.3191, 0.6375, 0.6788], ["O", 0.8147, 0.8019, 0.9146], ["O", 0.8754, 0.5977, 0.9075], ["O", 0.7136, 0.8085, 0.7791], ["Ti", 0.9682, 0.3469, 0.7098], ["O", 0.7605, 0.5233, 0.8541], ["O", 0.1517, 0.3245, 0.9562], ["O", 0.6722, 0.3634, 0.9574], ["O", 0.0196, 0.4822, 0.6791], ["O", 0.0891, 0.6596, 0.8446], ["O", 0.0056, 0.4844, 0.9601], ["O", 0.9751, 0.8, 0.8729], ["Zr", 0.0201, 0.8819, 0.7584], ["O", 0.3532, 0.7469, 0.7355], ["O", 0.447, 0.8312, 0.9113], ["O", 0.3571, 0.3334, 0.7253], ["O", 0.8232, 0.1795, 0.6796], ["O", 0.0183, 0.2063, 0.906], ["O", 0.2593, 0.3637, 0.8446], ["Zr", 0.5663, 0.8189, 0.752], ["O", 0.9136, 0.4378, 0.7894], ["Zr", 0.8229, 0.9805, 0.8105], ["Ti", 0.511, 0.3336, 0.6974], ["Ti", 0.3386, 0.1059, 0.8825], ["O", 0.7154, 0.9907, 0.846], ["O", 0.2118, 0.6277, 0.7907], ["O", 0.5021, 0.5097, 0.9568], ["Zr", 0.3638, 0.1918, 0.7576], ["O", 0.8835, 0.6587, 0.9605], ["O", 0.1673, 0.4602, 0.7297], ["O", 0.1187, 0.8431, 0.796], ["Zr", 0.6527, 0.3423, 0.8294], ["O", 0.396, 0.7291, 0.8408], ["O", 0.6507, 0.471, 0.7245], ["Ti", 0.6344, 0.1413, 0.7032], ["O", 0.6272, 0.2742, 0.7818], ["O", 0.6259, 0.8231, 0.9562], ["O", 0.1718, 0.0054, 0.9081], ["Zr", 0.3219, 0.5495, 0.818], ["O", 0.4719, 0.2899, 0.8549], ["Ti", 0.0784, 0.4654, 0.7736], ["Zr", 0.4957, 0.3378, 0.9323], ["O", 0.1411, 0.371, 0.7948], ["O", 0.0178, 0.9869, 0.957], ["O", 0.3318, 0.2083, 0.9588], ["O", 0.4658, 0.6106, 0.7852], ["O", 0.7699, 0.7785, 0.8321], ["O", 0.1967, 0.3414, 0.679], ["O", 0.1482, 0.6459, 0.9113], ["Zr", 0.527, 0.8863, 0.8664], ["O", 0.8628, 0.6749, 0.7484], ["O", 0.8131, 0.6696, 0.6806], ["O", 0.1606, 0.7892, 0.6766], ["O", 0.32, 0.2723, 0.9013], ["O", 0.9954, 0.5226, 0.7359], ["O", 0.7945, 0.2946, 0.7275], ["Zr", 0.4961, 0.6524, 0.9241], ["O", 0.6879, 0.5149, 0.795], ["O", 0.3068, 0.2481, 0.7934], ["O", 0.7957, 0.1419, 0.9605], ["O", 0.0519, 0.4099, 0.8733], ["Ti", 0.8556, 0.4814, 0.9406], ["O", 0.3156, 0.5119, 0.905], ["Zr", 0.9889, 0.8125, 0.9248], ["O", 0.1492, 0.8111, 0.7387], ["Ti", 0.8332, 0.0078, 0.7031], ["O", 0.6938, 0.073, 0.8957], ["O", 0.3233, 0.657, 0.9577], ["O", 0.3233, 0.1843, 0.6781], ["Ti", 0.4117, 0.4099, 0.8687], ["O", 0.6701, 0.9988, 0.7247], ["Ti", 0.1606, 0.1759, 0.7012], ["Zr", 0.8776, 0.1977, 0.8711], ["O", 0.5071, 0.1881, 0.7232], ["O", 0.7421, 0.0763, 0.786], ["Ti", 0.1536, 0.1839, 0.8201], ["O", 0.4828, 0.881, 0.7847], ["O", 0.3233, 0.9437, 0.8658], ["O", 0.6374, 0.3028, 0.6757], ["O", 0.8812, 0.376, 0.9116], ["Ti", 0.6366, 0.6417, 0.8049], ["Zr", 0.3564, 0.516, 0.7078], ["Zr", 0.1684, 0.6716, 0.7076], ["O", 0.1724, 0.8285, 0.9565], ["Ti", 0.2836, 0.7734, 0.9354], ["O", 0.9974, 0.1891, 0.7193], ["Zr", 0.1302, 0.8527, 0.8437], ["Zr", 0.1087, 0.4327, 0.9191], ["O", 0.9768, 0.1491, 0.837], ["O", 0.8067, 0.3205, 0.85], ["O", 0.171, 0.0702, 0.7367], ["O", 0.019, 0.0429, 0.6774], ["O", 0.56, 0.6642, 0.7233], ["O", 0.1939, 0.0802, 0.8451]]}, "definitions": "The barrier for holes is the channel's valence edge less the insulator's, and that for electrons is the insulator's conduction edge less the channel's. By our own rule, the glass's valence edge passes over one filled level for every 20 anions, which in oxides usually puts it 0.2 to 0.7 eV under the highest, and with nitrogen can put it further. Its conduction edge passes over up to as many empty levels that are spread over fewer than ten atoms.", "run_times": ["r²SCAN and HSE06 on the channel's crystal (4 atoms): 11 s on 16 vCPUs (Intel Xeon).", "melt, quench and vibrations of the glass with PET-MAD, 6 runs (105 atoms): 2,204 to 2,506 s each on 4 vCPUs (AMD EPYC).", "r²SCAN relaxation of the glass in the DFT code, 6 runs (105 atoms): 229 to 558 s each on 16 vCPUs (AMD EPYC).", "levels of the glass in the DFT code, once with HSE06 and twice with dielectric-dependent PBE0, 6 runs (105 atoms): 241 to 384 s each on 16 vCPUs (AMD EPYC).", "melt and quench of the insulator on the channel with PET-MAD, 10 runs (282 atoms): 758 to 1,678 s each on 16 vCPUs (AMD EPYC, Intel Xeon).", "r²SCAN relaxation of the stack in the DFT code, 10 runs (372 atoms): 337 to 527 s each on 16 vCPUs (AMD EPYC, Intel Xeon)."]}